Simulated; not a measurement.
{"material": "AuCu on GaN(000-1)", "family": "contacts to nitride semiconductors", "design": {"semiconductor": "GaN", "face": "(000-1)", "contact": "AuCu"}, "name": "AuCu on GaN(000-1)", "semiconductor": "GaN", "semiconductor_face": "(000-1)", "contact": "AuCu", "contact_structure": "relaxed from COD 9004223", "contact_space_group": "P4/mmm", "spin": "none, so any magnetic order is left out", "terminating_element": null, "segregated_element": null, "method": "Periodic cells of alternating semiconductor and contact, each with two interfaces and its own orientation of the contact, which takes the strain. The learned potential PET-MAD chose each cell's endings and arrangement. Our DFT code then relaxed all but the semiconductor's middle in r²SCAN (PAW, 480 eV). A barrier joins r²SCAN's Fermi level to the bulk's HSE06 band edges through the electrostatic potential in that middle, with spin–orbit coupling in the valence edge. It is the named face's, and the interface energy is the mean of that face's and the opposite one's. The interface energy is against the bulk semiconductor and the strained contact, whose strain energy is the learned potential's, at the chemical potentials given, which are in the middle of any range that is left free, and against the pure element for any added atoms. That with no reservoir has each cell at the potentials that favour it least, of those that the two crystals allow. A relaxation has settled once its forces are under 0.12 eV/Å and the next step promises under 0.03 eV, or once they are under 0.35 eV/Å and two steps have gained under 0.03 eV.", "check_against_measurements": {"summary": "This method failed its comparison with measurements on such contacts. Against published electron barriers of 13 contacts on GaN and AlN, it was 1.16 eV off (root mean square), though studies of n-type and p-type layers differ by more than that among themselves. Within one study, the difference between two contacts was 1.00 eV off, which is worse than the 0.42 eV of predicting none. AlGaN₂, BN, most compounds and interface energies are unchecked. That comparison came before the search was made to favour stoichiometric faces, and a rerun of most of its cases was still worse than predicting none. The calculated gaps of GaN and AlN are 3.15 and 5.61 eV, against a measured 3.43 (Liu et al., MRS Proceedings) and 6.02 (Physical Review B 82, 075208, 2010). So these values are this method's, and aren't known to be a real contact's.", "properties": {}}, "notes": ["on this polar face the barrier is rough, as the potential's slope in the semiconductor's middle is followed in a straight line to the face", "every interface is clean and at 0 K; the search lets the outer 3 to 4 Å of each crystal mix, which for a reactive metal can take up most or all of the contact, as that may be only 11 Å thick", "the search is short and can miss the lowest arrangement, and the barriers have no image lowering or band bending", "the k-mesh is shifted to leave out the zone's centre, so states at a band's very edge aren't sampled; a negative barrier means that the Fermi level lies in the band, and its size is rough", "VASP supplied the band edges' small steps from the k-mesh to the true extrema, and the spin–orbit shift", "in choosing the cells, any more or less N than a stoichiometric face has was priced at whichever end of the semiconductor's range of chemical potentials favours it least", "the search could add or remove outer atoms, so the element that meets the contact needn't be the one that usually ends this face"], "electron_barrier_eV": 2.54, "hole_barrier_eV": 0.61, "hse06_band_gap_eV": 3.15, "interface_energy_J_per_m2": 1.44, "interface_energy_with_no_reservoir_J_per_m2": 1.45, "values_are": "means over the cells", "cells_without_a_result": 0, "barrier_standard_error_eV": 0.14, "barrier_standard_error_is": "from the 0.27 eV by which such a contact's cells usually scatter", "chemical_potentials_against_the_elements_eV": {"Ga": -0.65, "N": -0.65, "Au": -0.06, "Cu": -0.06}, "cells": [{"contact_face": "(001)", "contact_strains_percent": [-3.4, -4.3], "area_angstrom2": 61.6, "formula": "Au32Cu31Ga63N63", "electron_barrier_eV": 2.55, "hole_barrier_eV": 0.6, "interface_energy_J_per_m2": 1.34, "rough_electron_barrier_at_the_opposite_face_eV": 0.94, "k_mesh": [6, 2, 1], "largest_force_eV_per_angstrom": 0.074, "relaxation_settled": true, "thickest_mixed_layer_angstrom": 0.0, "contact_atoms": 63, "contact_atoms_over_3.6_angstrom_from_the_semiconductors": 48, "structure_from_the_learned_potential": {"lattice_angstrom": [[4.783, 2.761, 0.0], [-7.971, 8.284, 0.0], [-1.819, 3.531, 38.79]], "species": ["Cu", "Cu", "Cu", "Cu", "Cu", "Cu", "Cu", "Cu", "Au", "Au", "Au", "Au", "Au", "Au", "Au", "Au", "Ga", "Ga", "Ga", "Ga", "Ga", "Ga", "Ga", "N", "N", "N", "N", "N", "N", "N", "Ga", "Ga", "Ga", "Ga", "Ga", "Ga", "Ga", "N", "N", "N", "N", "N", "N", "N", "Ga", "Ga", "Ga", "Ga", "Ga", "Ga", "Ga", "N", "N", "N", "N", "N", "N", "N", "Ga", "Ga", "Ga", "Ga", "Ga", "Ga", "Ga", "N", "N", "N", "N", "N", "N", "N", "Ga", "Ga", "Ga", "Ga", "Ga", "Ga", "Ga", "N", "N", "N", "N", "N", "N", "N", "Ga", "Ga", "Ga", "Ga", "Ga", "Ga", "Ga", "N", "N", "N", "N", "N", "N", "N", "Ga", "Ga", "Ga", "Ga", "Ga", "Ga", "Ga", "N", "N", "N", "N", "N", "N", "N", "Ga", "Ga", "Ga", "Ga", "Ga", "Ga", "Ga", "N", "N", "N", "N", "N", "N", "N", "Ga", "Ga", "Ga", "Ga", "Ga", "Ga", "Ga", "N", "N", "N", "N", "N", "N", "N", "Cu", "Cu", "Cu", "Cu", "Cu", "Cu", "Cu", "Au", "Au", "Au", "Au", "Au", "Au", "Au", "Au", "Cu", "Cu", "Cu", "Cu", "Cu", "Cu", "Cu", "Cu", "Au", "Au", "Au", "Au", "Au", "Au", "Au", "Au", "Cu", "Cu", "Cu", "Cu", "Cu", "Cu", "Cu", "Cu", "Au", "Au", "Au", "Au", "Au", "Au", "Au", "Au"], "cartesian_positions_angstrom": [[-3.803, 9.795, -15.067], [-6.195, 8.411, -15.066], [0.4, 2.559, -15.061], [-2.385, 7.388, -15.061], [2.752, 3.92, -15.061], [-4.818, 5.981, -15.06], [-0.982, 4.98, -15.054], [1.349, 6.327, -15.052], [-2.901, 5.487, -13.221], [-1.503, 3.065, -13.219], [-4.305, 7.904, -13.205], [-0.113, 0.64, -13.199], [2.271, 2.036, -13.159], [-1.905, 9.273, -13.152], [0.888, 4.453, -13.102], [-0.505, 6.868, -13.095], [0.011, 5.525, -10.743], [-1.58, 8.277, -10.73], [1.6, 2.768, -10.723], [0.004, -0.002, -10.697], [-4.778, 8.28, -10.692], [-1.595, 2.76, -10.676], [-3.186, 5.515, -10.674], [-3.181, 9.201, -10.066], [1.6, 0.92, -10.064], [-1.587, 6.44, -10.06], [0.006, 3.682, -10.06], [3.19, 3.679, -10.058], [-4.781, 6.437, -10.056], [-3.19, 3.676, -10.051], [-1.592, 6.44, -8.083], [0.001, 3.68, -8.083], [1.595, 0.919, -8.085], [-3.186, 9.2, -8.086], [-3.191, 3.676, -8.079], [-4.784, 6.438, -8.081], [3.188, 3.678, -8.082], [-4.782, 8.281, -7.472], [4.783, 2.757, -7.472], [-1.594, 2.757, -7.469], [-3.188, 5.519, -7.469], [1.593, 2.757, -7.469], [-1.595, 8.279, -7.469], [-0.002, 5.518, -7.466], [-4.782, 8.283, -5.503], [-3.188, 5.522, -5.501], [-1.594, 8.283, -5.501], [-1.593, 2.76, -5.501], [0.0, 5.521, -5.5], [0.001, -0.001, -5.503], [1.595, 2.76, -5.501], [-6.377, 9.202, -4.879], [-4.783, 6.442, -4.879], [-3.189, 9.203, -4.879], [-3.188, 3.68, -4.878], [-1.594, 6.442, -4.877], [3.189, 3.68, -4.879], [0.0, 3.68, -4.878], [-6.377, 9.204, -2.917], [-4.783, 6.443, -2.917], [-3.188, 9.204, -2.917], [-3.188, 3.682, -2.917], [-1.594, 6.443, -2.917], [3.188, 3.682, -2.917], [0.0, 3.682, -2.917], [-4.783, 8.284, -2.277], [-3.188, 5.522, -2.277], [-1.594, 8.284, -2.277], [-1.594, 2.761, -2.277], [0.0, 5.522, -2.277], [0.0, 0.0, -2.277], [1.594, 2.761, -2.277], [-4.783, 8.284, -0.32], [-3.188, 5.522, -0.32], [-1.594, 8.284, -0.32], [-1.594, 2.761, -0.32], [0.0, 5.522, -0.32], [0.0, 0.0, -0.32], [1.594, 2.761, -0.32], [-6.377, 9.204, 0.32], [-4.783, 6.443, 0.32], [-3.188, 9.204, 0.32], [-3.188, 3.682, 0.32], [-1.594, 6.443, 0.32], [3.188, 3.682, 0.32], [0.0, 3.682, 0.32], [-6.377, 9.204, 2.277], [-4.783, 6.443, 2.277], [-3.188, 9.204, 2.277], [-3.188, 3.682, 2.277], [-1.594, 6.443, 2.277], [3.188, 3.682, 2.277], [0.0, 3.682, 2.277], [-4.783, 8.284, 2.917], [-3.188, 5.522, 2.917], [-1.594, 8.284, 2.917], [-1.594, 2.761, 2.917], [0.0, 5.522, 2.917], [0.0, 0.0, 2.917], [1.594, 2.761, 2.917], [-4.783, 8.288, 4.872], [-3.186, 5.521, 4.876], [-1.593, 8.284, 4.872], [-1.593, 2.764, 4.878], [0.004, 5.521, 4.881], [-0.002, 0.007, 4.876], [1.592, 2.769, 4.881], [-6.377, 9.209, 5.498], [-4.782, 6.446, 5.492], [-3.187, 9.208, 5.492], [-3.185, 3.681, 5.513], [-1.592, 6.442, 5.498], [3.186, 3.687, 5.513], [-0.005, 3.682, 5.52], [-3.184, 9.207, 7.451], [-4.78, 6.45, 7.451], [1.593, 0.933, 7.459], [-1.587, 6.441, 7.46], [3.184, 3.697, 7.484], [-3.181, 3.676, 7.484], [-0.015, 3.676, 7.495], [-4.783, 8.292, 8.061], [-1.589, 8.285, 8.062], [-7.969, 8.285, 8.069], [-3.19, 5.529, 8.07], [0.002, 5.522, 8.09], [1.592, 2.769, 8.091], [-1.604, 2.76, 8.156], [-4.781, 8.31, 10.029], [-1.573, 8.279, 10.03], [-7.951, 8.279, 10.034], [-3.187, 5.549, 10.036], [0.014, 5.527, 10.067], [1.602, 2.778, 10.068], [-1.615, 2.753, 10.188], [-3.173, 9.19, 10.627], [-4.791, 6.47, 10.63], [1.595, 0.93, 10.631], [-1.589, 6.445, 10.631], [0.007, 3.689, 10.675], [-3.217, 3.726, 10.708], [3.209, 3.641, 10.709], [-2.957, 8.714, 12.469], [-5.106, 6.909, 12.471], [-3.704, 4.408, 12.464], [3.566, 2.874, 12.462], [1.394, 1.176, 12.511], [-1.47, 6.15, 12.51], [-0.003, 3.698, 12.56], [-3.321, 6.59, 14.36], [-4.729, 9.018, 14.365], [-0.933, 7.966, 14.362], [-7.115, 7.637, 14.366], [-1.926, 4.168, 14.379], [-0.544, 1.774, 14.375], [1.843, 3.151, 14.405], [0.46, 5.546, 14.413], [-5.222, 7.113, 16.225], [1.354, 1.236, 16.247], [-0.049, 3.654, 16.256], [-1.446, 6.086, 16.248], [-2.828, 8.493, 16.225], [3.75, 2.629, 16.235], [2.357, 5.044, 16.244], [-3.825, 4.703, 16.236], [-0.937, 7.98, 18.109], [-7.113, 7.628, 18.11], [-0.537, 1.76, 18.122], [-1.934, 4.181, 18.117], [-3.33, 6.598, 18.104], [-4.721, 9.011, 18.101], [1.854, 3.144, 18.113], [0.456, 5.563, 18.115], [-5.213, 7.119, 19.979], [1.365, 1.244, 19.98], [-0.04, 3.663, 19.982], [-1.444, 6.081, 19.981], [-2.839, 8.49, 19.979], [3.742, 2.616, 19.981], [2.349, 5.042, 19.98], [-3.825, 4.705, 19.98], [-0.936, 7.977, 21.838], [-7.113, 7.631, 21.838], [-0.539, 1.764, 21.844], [-1.935, 4.183, 21.859], [-3.329, 6.598, 21.876], [-4.721, 9.009, 21.878], [1.856, 3.139, 21.861], [0.459, 5.558, 21.847]]}, "structure_relaxed_in_r2scan": {"lattice_angstrom": [[4.783, 2.761, 0.0], [-7.971, 8.284, 0.0], [-1.816, 3.528, 38.758]], "species": ["Cu", "Cu", "Cu", "Cu", "Cu", "Cu", "Cu", "Cu", "Au", "Au", "Au", "Au", "Au", "Au", "Au", "Au", "Ga", "Ga", "Ga", "Ga", "Ga", "Ga", "Ga", "N", "N", "N", "N", "N", "N", "N", "Ga", "Ga", "Ga", "Ga", "Ga", "Ga", "Ga", "N", "N", "N", "N", "N", "N", "N", "Ga", "Ga", "Ga", "Ga", "Ga", "Ga", "Ga", "N", "N", "N", "N", "N", "N", "N", "Ga", "Ga", "Ga", "Ga", "Ga", "Ga", "Ga", "N", "N", "N", "N", "N", "N", "N", "Ga", "Ga", "Ga", "Ga", "Ga", "Ga", "Ga", "N", "N", "N", "N", "N", "N", "N", "Ga", "Ga", "Ga", "Ga", "Ga", "Ga", "Ga", "N", "N", "N", "N", "N", "N", "N", "Ga", "Ga", "Ga", "Ga", "Ga", "Ga", "Ga", "N", "N", "N", "N", "N", "N", "N", "Ga", "Ga", "Ga", "Ga", "Ga", "Ga", "Ga", "N", "N", "N", "N", "N", "N", "N", "Ga", "Ga", "Ga", "Ga", "Ga", "Ga", "Ga", "N", "N", "N", "N", "N", "N", "N", "Cu", "Cu", "Cu", "Cu", "Cu", "Cu", "Cu", "Au", "Au", "Au", "Au", "Au", "Au", "Au", "Au", "Cu", "Cu", "Cu", "Cu", "Cu", "Cu", "Cu", "Cu", "Au", "Au", "Au", "Au", "Au", "Au", "Au", "Au", "Cu", "Cu", "Cu", "Cu", "Cu", "Cu", "Cu", "Cu", "Au", "Au", "Au", "Au", "Au", "Au", "Au", "Au"], "cartesian_positions_angstrom": [[-3.806, 9.799, -15.05], [-6.199, 8.41, -15.048], [0.398, 2.56, -15.042], [-2.388, 7.396, -15.041], [2.749, 3.918, -15.043], [-4.824, 5.982, -15.043], [-0.982, 4.984, -15.029], [1.343, 6.327, -15.032], [-2.913, 5.492, -13.218], [-1.507, 3.057, -13.217], [-4.319, 7.914, -13.196], [-0.111, 0.63, -13.192], [2.262, 2.044, -13.154], [-1.907, 9.264, -13.146], [0.881, 4.455, -13.096], [-0.512, 6.862, -13.088], [0.012, 5.528, -10.762], [-1.582, 8.281, -10.75], [1.601, 2.768, -10.747], [0.004, -0.002, -10.716], [-4.78, 8.282, -10.712], [-1.595, 2.758, -10.696], [-3.188, 5.518, -10.694], [-3.184, 9.204, -10.061], [1.598, 0.919, -10.06], [-1.589, 6.443, -10.061], [0.004, 3.683, -10.064], [3.188, 3.682, -10.053], [-4.78, 6.438, -10.053], [-3.189, 3.679, -10.05], [-1.591, 6.443, -8.097], [0.002, 3.683, -8.098], [1.595, 0.922, -8.097], [-3.186, 9.203, -8.097], [-3.19, 3.68, -8.092], [-4.784, 6.441, -8.093], [3.188, 3.68, -8.094], [-4.782, 8.284, -7.466], [4.784, 2.76, -7.466], [-1.593, 2.761, -7.466], [-3.187, 5.522, -7.465], [1.594, 2.761, -7.465], [-1.594, 8.282, -7.464], [-0.0, 5.521, -7.463], [-4.782, 8.284, -5.506], [-3.187, 5.522, -5.505], [-1.594, 8.283, -5.504], [-1.593, 2.761, -5.506], [-0.0, 5.522, -5.504], [0.001, -0.0, -5.506], [1.594, 2.761, -5.505], [-6.376, 9.204, -4.878], [-4.782, 6.443, -4.878], [-3.188, 9.204, -4.878], [-3.188, 3.681, -4.878], [-1.594, 6.443, -4.877], [3.189, 3.682, -4.878], [0.001, 3.681, -4.877], [-6.377, 9.204, -2.917], [-4.783, 6.443, -2.917], [-3.188, 9.204, -2.917], [-3.188, 3.682, -2.917], [-1.594, 6.443, -2.917], [3.188, 3.682, -2.917], [0.0, 3.682, -2.917], [-4.783, 8.284, -2.277], [-3.188, 5.522, -2.277], [-1.594, 8.284, -2.277], [-1.594, 2.761, -2.277], [0.0, 5.522, -2.277], [0.0, 0.0, -2.277], [1.594, 2.761, -2.277], [-4.783, 8.284, -0.32], [-3.188, 5.522, -0.32], [-1.594, 8.284, -0.32], [-1.594, 2.761, -0.32], [0.0, 5.522, -0.32], [0.0, 0.0, -0.32], [1.594, 2.761, -0.32], [-6.377, 9.204, 0.32], [-4.783, 6.443, 0.32], [-3.188, 9.204, 0.32], [-3.188, 3.682, 0.32], [-1.594, 6.443, 0.32], [3.188, 3.682, 0.32], [0.0, 3.682, 0.32], [-6.377, 9.204, 2.277], [-4.783, 6.443, 2.277], [-3.188, 9.204, 2.277], [-3.188, 3.682, 2.277], [-1.594, 6.443, 2.277], [3.188, 3.682, 2.277], [0.0, 3.682, 2.277], [-4.783, 8.284, 2.917], [-3.188, 5.522, 2.917], [-1.594, 8.284, 2.917], [-1.594, 2.761, 2.917], [0.0, 5.522, 2.917], [0.0, 0.0, 2.917], [1.594, 2.761, 2.917], [-4.783, 8.287, 4.875], [-3.186, 5.519, 4.88], [-1.592, 8.284, 4.875], [-1.594, 2.763, 4.881], [0.003, 5.52, 4.885], [-0.002, 0.006, 4.88], [1.592, 2.768, 4.884], [-6.377, 9.209, 5.499], [-4.78, 6.446, 5.493], [-3.186, 9.206, 5.493], [-3.186, 3.68, 5.514], [-1.591, 6.443, 5.499], [3.188, 3.688, 5.514], [-0.005, 3.68, 5.52], [-3.183, 9.208, 7.452], [-4.78, 6.45, 7.452], [1.595, 0.933, 7.46], [-1.586, 6.441, 7.46], [3.184, 3.696, 7.486], [-3.18, 3.676, 7.487], [-0.015, 3.676, 7.496], [-4.781, 8.293, 8.07], [-1.588, 8.284, 8.07], [-7.966, 8.284, 8.076], [-3.189, 5.532, 8.076], [0.003, 5.523, 8.097], [1.592, 2.768, 8.097], [-1.603, 2.759, 8.164], [-4.778, 8.313, 10.032], [-1.57, 8.279, 10.034], [-7.947, 8.279, 10.035], [-3.184, 5.552, 10.036], [0.016, 5.526, 10.069], [1.602, 2.779, 10.07], [-1.615, 2.753, 10.19], [-3.172, 9.192, 10.643], [-4.788, 6.47, 10.644], [1.598, 0.931, 10.643], [-1.587, 6.447, 10.644], [0.007, 3.69, 10.684], [-3.216, 3.729, 10.713], [3.212, 3.64, 10.713], [-2.938, 8.658, 12.468], [-5.146, 6.943, 12.467], [-3.722, 4.42, 12.457], [3.566, 2.857, 12.456], [1.366, 1.204, 12.513], [-1.459, 6.102, 12.512], [0.002, 3.689, 12.569], [-3.324, 6.592, 14.327], [-4.731, 9.023, 14.337], [-0.931, 7.963, 14.332], [-7.117, 7.638, 14.332], [-1.927, 4.172, 14.366], [-0.544, 1.777, 14.364], [1.846, 3.154, 14.401], [0.465, 5.548, 14.406], [-5.225, 7.114, 16.201], [1.354, 1.228, 16.231], [-0.051, 3.654, 16.243], [-1.45, 6.092, 16.231], [-2.827, 8.491, 16.202], [3.756, 2.626, 16.219], [2.362, 5.047, 16.235], [-3.825, 4.708, 16.218], [-0.938, 7.981, 18.092], [-7.113, 7.625, 18.093], [-0.536, 1.758, 18.111], [-1.936, 4.18, 18.105], [-3.333, 6.598, 18.088], [-4.72, 9.011, 18.083], [1.853, 3.144, 18.098], [0.454, 5.565, 18.1], [-5.211, 7.123, 19.977], [1.37, 1.243, 19.98], [-0.038, 3.665, 19.977], [-1.446, 6.083, 19.979], [-2.841, 8.485, 19.976], [3.74, 2.613, 19.979], [2.347, 5.04, 19.98], [-3.825, 4.705, 19.979], [-0.937, 7.976, 21.839], [-7.115, 7.631, 21.837], [-0.54, 1.767, 21.842], [-1.938, 4.186, 21.86], [-3.332, 6.599, 21.883], [-4.72, 9.008, 21.885], [1.856, 3.136, 21.863], [0.458, 5.555, 21.847]]}}, {"contact_face": "(001)", "contact_strains_percent": [0.3, -6.3], "area_angstrom2": 70.4, "formula": "Au36Cu35Ga72N72", "electron_barrier_eV": 2.5, "hole_barrier_eV": 0.65, "interface_energy_J_per_m2": 1.38, "rough_electron_barrier_at_the_opposite_face_eV": 0.84, "k_mesh": [4, 2, 1], "largest_force_eV_per_angstrom": 0.065, "relaxation_settled": true, "thickest_mixed_layer_angstrom": 0.0, "contact_atoms": 71, "contact_atoms_over_3.6_angstrom_from_the_semiconductors": 54, "structure_from_the_learned_potential": {"lattice_angstrom": [[-3.188, 5.523, 0.0], [-7.971, -8.284, 0.0], [-1.287, -1.754, 38.672]], "species": ["Cu", "Cu", "Cu", "Cu", "Cu", "Cu", "Cu", "Cu", "Cu", "Au", "Au", "Au", "Au", "Au", "Au", "Au", "Au", "Au", "Ga", "Ga", "Ga", "Ga", "Ga", "Ga", "Ga", "Ga", "N", "N", "N", "N", "N", "N", "N", "N", "Ga", "Ga", "Ga", "Ga", "Ga", "Ga", "Ga", "Ga", "N", "N", "N", "N", "N", "N", "N", "N", "Ga", "Ga", "Ga", "Ga", "Ga", "Ga", "Ga", "Ga", "N", "N", "N", "N", "N", "N", "N", "N", "Ga", "Ga", "Ga", "Ga", "Ga", "Ga", "Ga", "Ga", "N", "N", "N", "N", "N", "N", "N", "N", "Ga", "Ga", "Ga", "Ga", "Ga", "Ga", "Ga", "Ga", "N", "N", "N", "N", "N", "N", "N", "N", "Ga", "Ga", "Ga", "Ga", "Ga", "Ga", "Ga", "Ga", "N", "N", "N", "N", "N", "N", "N", "N", "Ga", "Ga", "Ga", "Ga", "Ga", "Ga", "Ga", "Ga", "N", "N", "N", "N", "N", "N", "N", "N", "Ga", "Ga", "Ga", "Ga", "Ga", "Ga", "Ga", "Ga", "N", "N", "N", "N", "N", "N", "N", "N", "Ga", "Ga", "Ga", "Ga", "Ga", "Ga", "Ga", "Ga", "N", "N", "N", "N", "N", "N", "N", "N", "Cu", "Cu", "Cu", "Cu", "Cu", "Cu", "Cu", "Cu", "Au", "Au", "Au", "Au", "Au", "Au", "Au", "Au", "Au", "Cu", "Cu", "Cu", "Cu", "Cu", "Cu", "Cu", "Cu", "Cu", "Au", "Au", "Au", "Au", "Au", "Au", "Au", "Au", "Au", "Cu", "Cu", "Cu", "Cu", "Cu", "Cu", "Cu", "Cu", "Cu", "Au", "Au", "Au", "Au", "Au", "Au", "Au", "Au", "Au"], "cartesian_positions_angstrom": [[-1.774, 0.054, -15.049], [-3.173, -2.415, -15.042], [-8.348, -5.761, -15.043], [-7.765, 0.648, -15.032], [-6.945, -3.3, -15.031], [-2.645, 4.039, -15.032], [-4.088, 1.594, -15.033], [-9.179, -1.8, -15.028], [-5.527, -0.851, -15.028], [-6.472, -5.31, -13.223], [-5.05, -2.85, -13.221], [-7.891, -7.77, -13.207], [-3.627, -0.394, -13.206], [-4.527, 3.578, -13.168], [-2.212, 2.06, -13.165], [-5.946, 1.128, -13.121], [-8.774, -3.771, -13.112], [-7.363, -1.319, -13.082], [-7.976, -2.755, -10.742], [-6.388, -0.005, -10.739], [-1.596, 2.768, -10.72], [-4.788, 2.757, -10.71], [-3.191, -0.004, -10.693], [-7.968, -8.285, -10.686], [-6.374, -5.528, -10.676], [-4.784, -2.771, -10.676], [-7.974, -4.601, -10.062], [-4.787, 0.918, -10.065], [-6.38, -1.842, -10.058], [-1.598, 0.919, -10.064], [-3.189, 3.68, -10.061], [-3.19, -1.848, -10.057], [-9.562, -1.845, -10.055], [-4.78, -4.611, -10.052], [-6.379, -1.844, -8.083], [-4.785, 0.916, -8.086], [-7.972, -4.603, -8.084], [-3.188, 3.678, -8.084], [-9.562, -1.846, -8.082], [-4.78, -4.608, -8.079], [-1.594, 0.918, -8.083], [-3.188, -1.846, -8.08], [-3.189, -0.004, -7.472], [-4.783, -2.766, -7.469], [-0.0, -0.004, -7.471], [-1.594, 2.758, -7.47], [-6.378, -5.527, -7.469], [-4.782, 2.756, -7.47], [-7.97, -2.765, -7.467], [-6.375, -0.005, -7.467], [-7.97, -2.763, -5.5], [-6.375, -0.002, -5.5], [-4.781, 2.76, -5.502], [-6.376, -5.524, -5.502], [-4.782, -2.763, -5.501], [-3.188, -0.001, -5.502], [-9.564, -5.524, -5.502], [0.001, -0.001, -5.502], [-9.565, -1.843, -4.878], [-4.782, -4.604, -4.878], [-3.188, -1.843, -4.879], [-7.971, -4.604, -4.878], [-6.377, -1.843, -4.877], [-4.782, 0.919, -4.878], [-3.188, 3.68, -4.879], [-1.594, 0.919, -4.879], [-9.565, -1.841, -2.917], [-4.783, -4.602, -2.917], [-3.188, -1.841, -2.917], [-7.971, -4.602, -2.917], [-6.377, -1.841, -2.917], [-4.783, 0.92, -2.917], [-3.188, 3.682, -2.917], [-1.594, 0.92, -2.917], [-7.971, -2.761, -2.277], [-6.377, 0.0, -2.277], [-4.783, 2.761, -2.277], [-6.377, -5.522, -2.277], [-4.783, -2.761, -2.277], [-3.188, 0.0, -2.277], [-9.565, -5.522, -2.277], [0.0, 0.0, -2.277], [-7.971, -2.761, -0.32], [-6.377, 0.0, -0.32], [-4.783, 2.761, -0.32], [-6.377, -5.522, -0.32], [-4.783, -2.761, -0.32], [-3.188, 0.0, -0.32], [-9.565, -5.522, -0.32], [0.0, 0.0, -0.32], [-9.565, -1.841, 0.32], [-4.783, -4.602, 0.32], [-3.188, -1.841, 0.32], [-7.971, -4.602, 0.32], [-6.377, -1.841, 0.32], [-4.783, 0.92, 0.32], [-3.188, 3.682, 0.32], [-1.594, 0.92, 0.32], [-9.565, -1.841, 2.277], [-4.783, -4.602, 2.277], [-3.188, -1.841, 2.277], [-7.971, -4.602, 2.277], [-6.377, -1.841, 2.277], [-4.783, 0.92, 2.277], [-3.188, 3.682, 2.277], [-1.594, 0.92, 2.277], [-7.971, -2.761, 2.917], [-6.377, 0.0, 2.917], [-4.783, 2.761, 2.917], [-6.377, -5.522, 2.917], [-4.783, -2.761, 2.917], [-3.188, 0.0, 2.917], [-9.565, -5.522, 2.917], [0.0, 0.0, 2.917], [-7.97, -2.759, 4.872], [-6.373, 0.004, 4.877], [-4.781, 2.763, 4.878], [-6.377, -5.519, 4.872], [-4.776, -2.756, 4.877], [-3.189, 0.0, 4.882], [-9.57, -5.52, 4.877], [-0.002, 0.001, 4.878], [-9.566, -1.838, 5.495], [-4.782, -4.599, 5.495], [-3.182, -1.841, 5.518], [-7.974, -4.601, 5.496], [-6.376, -1.84, 5.496], [-4.782, 0.925, 5.514], [-3.192, 3.684, 5.513], [-1.596, 0.923, 5.503], [-4.781, -4.594, 7.455], [-9.565, -1.833, 7.455], [-6.374, -1.842, 7.456], [-7.98, -4.603, 7.457], [-1.601, 0.926, 7.468], [-4.778, 0.931, 7.485], [-3.199, 3.682, 7.485], [-3.168, -1.843, 7.492], [-7.975, -2.761, 8.065], [-6.377, -5.512, 8.065], [-6.38, -0.002, 8.068], [-4.778, -2.755, 8.075], [-7.971, -8.273, 8.076], [-1.601, 2.764, 8.084], [-3.189, 0.002, 8.094], [-4.772, 2.756, 8.156], [-6.398, -0.011, 10.03], [-7.992, -2.772, 10.033], [-6.376, -5.491, 10.035], [-7.978, -8.247, 10.041], [-4.772, -2.747, 10.046], [-1.618, 2.769, 10.062], [-3.199, 0.003, 10.073], [-4.754, 2.747, 10.193], [-6.389, -1.862, 10.63], [-4.778, -4.585, 10.63], [-9.554, -1.811, 10.637], [-7.98, -4.609, 10.634], [-1.609, 0.932, 10.648], [-3.183, -1.838, 10.67], [-4.804, 0.872, 10.711], [-3.16, 3.734, 10.711], [-6.648, -2.324, 12.47], [-9.195, -1.347, 12.468], [-2.622, 4.428, 12.452], [-5.227, 0.127, 12.462], [-4.54, -4.299, 12.502], [-8.14, -4.95, 12.506], [-1.587, 0.736, 12.534], [-3.172, -1.653, 12.553], [-8.638, -3.1, 14.339], [-7.221, -0.615, 14.354], [-5.803, 1.851, 14.35], [-4.397, 4.261, 14.364], [-2.085, 2.717, 14.36], [-6.337, -4.622, 14.373], [-7.755, -7.091, 14.379], [-3.489, 0.307, 14.393], [-4.922, -2.154, 14.406], [-8.199, -5.08, 16.211], [-9.076, -1.097, 16.203], [-6.797, -2.624, 16.207], [-1.64, 0.754, 16.227], [-10.496, -3.558, 16.204], [-3.048, -1.707, 16.225], [-3.947, 2.29, 16.209], [-4.472, -4.157, 16.213], [-5.368, -0.15, 16.214], [-8.641, -3.084, 18.067], [-6.336, -4.616, 18.06], [-7.226, -0.628, 18.065], [-2.084, 2.748, 18.078], [-7.75, -7.071, 18.06], [-3.502, 0.293, 18.074], [-4.386, 4.282, 18.074], [-4.921, -2.16, 18.058], [-5.807, 1.826, 18.079], [-8.183, -5.081, 19.922], [-9.092, -1.081, 19.92], [-6.774, -2.626, 19.916], [-1.632, 0.752, 19.927], [-10.504, -3.533, 19.921], [-3.065, -1.701, 19.927], [-3.949, 2.29, 19.92], [-4.49, -4.152, 19.925], [-5.365, -0.173, 19.918], [-8.639, -3.08, 21.758], [-6.341, -4.616, 21.806], [-7.222, -0.624, 21.763], [-2.087, 2.748, 21.761], [-7.75, -7.066, 21.806], [-3.509, 0.291, 21.773], [-4.382, 4.288, 21.792], [-4.928, -2.165, 21.792], [-5.802, 1.833, 21.776]]}, "structure_relaxed_in_r2scan": {"lattice_angstrom": [[-3.188, 5.523, 0.0], [-7.971, -8.284, 0.0], [-1.288, -1.76, 38.651]], "species": ["Cu", "Cu", "Cu", "Cu", "Cu", "Cu", "Cu", "Cu", "Cu", "Au", "Au", "Au", "Au", "Au", "Au", "Au", "Au", "Au", "Ga", "Ga", "Ga", "Ga", "Ga", "Ga", "Ga", "Ga", "N", "N", "N", "N", "N", "N", "N", "N", "Ga", "Ga", "Ga", "Ga", "Ga", "Ga", "Ga", "Ga", "N", "N", "N", "N", "N", "N", "N", "N", "Ga", "Ga", "Ga", "Ga", "Ga", "Ga", "Ga", "Ga", "N", "N", "N", "N", "N", "N", "N", "N", "Ga", "Ga", "Ga", "Ga", "Ga", "Ga", "Ga", "Ga", "N", "N", "N", "N", "N", "N", "N", "N", "Ga", "Ga", "Ga", "Ga", "Ga", "Ga", "Ga", "Ga", "N", "N", "N", "N", "N", "N", "N", "N", "Ga", "Ga", "Ga", "Ga", "Ga", "Ga", "Ga", "Ga", "N", "N", "N", "N", "N", "N", "N", "N", "Ga", "Ga", "Ga", "Ga", "Ga", "Ga", "Ga", "Ga", "N", "N", "N", "N", "N", "N", "N", "N", "Ga", "Ga", "Ga", "Ga", "Ga", "Ga", "Ga", "Ga", "N", "N", "N", "N", "N", "N", "N", "N", "Ga", "Ga", "Ga", "Ga", "Ga", "Ga", "Ga", "Ga", "N", "N", "N", "N", "N", "N", "N", "N", "Cu", "Cu", "Cu", "Cu", "Cu", "Cu", "Cu", "Cu", "Au", "Au", "Au", "Au", "Au", "Au", "Au", "Au", "Au", "Cu", "Cu", "Cu", "Cu", "Cu", "Cu", "Cu", "Cu", "Cu", "Au", "Au", "Au", "Au", "Au", "Au", "Au", "Au", "Au", "Cu", "Cu", "Cu", "Cu", "Cu", "Cu", "Cu", "Cu", "Cu", "Au", "Au", "Au", "Au", "Au", "Au", "Au", "Au", "Au"], "cartesian_positions_angstrom": [[-1.771, 0.053, -15.051], [-3.162, -2.419, -15.046], [-8.35, -5.759, -15.044], [-7.755, 0.647, -15.037], [-6.95, -3.292, -15.031], [-2.642, 4.045, -15.038], [-4.085, 1.601, -15.034], [-9.176, -1.796, -15.032], [-5.528, -0.845, -15.028], [-6.47, -5.31, -13.226], [-5.042, -2.845, -13.225], [-7.893, -7.777, -13.205], [-3.616, -0.386, -13.201], [-4.526, 3.573, -13.169], [-2.204, 2.066, -13.16], [-5.944, 1.123, -13.123], [-8.772, -3.772, -13.116], [-7.361, -1.324, -13.087], [-7.979, -2.752, -10.757], [-6.387, -0.0, -10.754], [-1.599, 2.768, -10.734], [-4.788, 2.76, -10.729], [-3.191, -0.002, -10.709], [-7.971, -8.284, -10.706], [-6.374, -5.526, -10.697], [-4.782, -2.768, -10.697], [-7.974, -4.601, -10.065], [-4.786, 0.922, -10.062], [-6.379, -1.841, -10.062], [-1.599, 0.918, -10.058], [-3.188, 3.684, -10.057], [-3.19, -1.848, -10.054], [-9.563, -1.842, -10.053], [-4.781, -4.608, -10.051], [-6.378, -1.841, -8.098], [-4.784, 0.919, -8.098], [-7.972, -4.602, -8.098], [-3.188, 3.68, -8.096], [-9.563, -1.843, -8.094], [-4.78, -4.606, -8.093], [-1.595, 0.919, -8.095], [-3.187, -1.844, -8.093], [-3.189, -0.002, -7.467], [-4.784, -2.763, -7.467], [0.0, -0.001, -7.466], [-1.594, 2.76, -7.467], [-6.378, -5.523, -7.467], [-4.781, 2.759, -7.466], [-7.97, -2.763, -7.466], [-6.375, -0.002, -7.465], [-7.972, -2.763, -5.505], [-6.377, -0.002, -5.504], [-4.783, 2.76, -5.505], [-6.378, -5.524, -5.506], [-4.784, -2.763, -5.505], [-3.19, -0.002, -5.505], [-9.566, -5.524, -5.505], [-0.001, -0.001, -5.505], [-9.566, -1.842, -4.879], [-4.784, -4.604, -4.879], [-3.19, -1.843, -4.879], [-7.972, -4.603, -4.878], [-6.378, -1.842, -4.878], [-4.784, 0.919, -4.878], [-3.189, 3.681, -4.879], [-1.596, 0.919, -4.879], [-9.565, -1.841, -2.917], [-4.783, -4.602, -2.917], [-3.188, -1.841, -2.917], [-7.971, -4.602, -2.917], [-6.377, -1.841, -2.917], [-4.783, 0.92, -2.917], [-3.188, 3.682, -2.917], [-1.594, 0.92, -2.917], [-7.971, -2.761, -2.277], [-6.377, 0.0, -2.277], [-4.783, 2.761, -2.277], [-6.377, -5.522, -2.277], [-4.783, -2.761, -2.277], [-3.188, 0.0, -2.277], [-9.565, -5.522, -2.277], [0.0, 0.0, -2.277], [-7.971, -2.761, -0.32], [-6.377, 0.0, -0.32], [-4.783, 2.761, -0.32], [-6.377, -5.522, -0.32], [-4.783, -2.761, -0.32], [-3.188, 0.0, -0.32], [-9.565, -5.522, -0.32], [0.0, 0.0, -0.32], [-9.565, -1.841, 0.32], [-4.783, -4.602, 0.32], [-3.188, -1.841, 0.32], [-7.971, -4.602, 0.32], [-6.377, -1.841, 0.32], [-4.783, 0.92, 0.32], [-3.188, 3.682, 0.32], [-1.594, 0.92, 0.32], [-9.565, -1.841, 2.277], [-4.783, -4.602, 2.277], [-3.188, -1.841, 2.277], [-7.971, -4.602, 2.277], [-6.377, -1.841, 2.277], [-4.783, 0.92, 2.277], [-3.188, 3.682, 2.277], [-1.594, 0.92, 2.277], [-7.971, -2.761, 2.917], [-6.377, 0.0, 2.917], [-4.783, 2.761, 2.917], [-6.377, -5.522, 2.917], [-4.783, -2.761, 2.917], [-3.188, 0.0, 2.917], [-9.565, -5.522, 2.917], [0.0, 0.0, 2.917], [-7.972, -2.76, 4.877], [-6.375, 0.003, 4.881], [-4.783, 2.762, 4.882], [-6.379, -5.52, 4.876], [-4.778, -2.758, 4.881], [-3.191, -0.001, 4.886], [-9.572, -5.521, 4.881], [-0.004, -0.0, 4.882], [-9.567, -1.838, 5.496], [-4.784, -4.6, 5.497], [-3.184, -1.842, 5.517], [-7.975, -4.602, 5.496], [-6.377, -1.841, 5.497], [-4.783, 0.924, 5.514], [-3.194, 3.683, 5.513], [-1.598, 0.922, 5.502], [-4.782, -4.594, 7.457], [-9.567, -1.833, 7.456], [-6.376, -1.843, 7.457], [-7.981, -4.602, 7.458], [-1.602, 0.926, 7.467], [-4.78, 0.93, 7.487], [-3.201, 3.683, 7.486], [-3.169, -1.844, 7.492], [-7.976, -2.761, 8.073], [-6.378, -5.512, 8.075], [-6.383, -0.004, 8.076], [-4.779, -2.755, 8.084], [-7.972, -8.27, 8.081], [-1.601, 2.765, 8.088], [-3.188, 0.001, 8.099], [-4.773, 2.757, 8.159], [-6.402, -0.012, 10.033], [-7.997, -2.769, 10.036], [-6.381, -5.489, 10.038], [-7.984, -8.245, 10.042], [-4.775, -2.744, 10.05], [-1.624, 2.77, 10.058], [-3.2, 0.003, 10.073], [-4.757, 2.746, 10.186], [-6.39, -1.86, 10.65], [-4.782, -4.587, 10.647], [-9.559, -1.812, 10.655], [-7.983, -4.605, 10.647], [-1.611, 0.935, 10.656], [-3.185, -1.84, 10.68], [-4.807, 0.872, 10.706], [-3.165, 3.736, 10.707], [-6.65, -2.404, 12.471], [-9.162, -1.303, 12.464], [-2.624, 4.421, 12.443], [-5.202, 0.12, 12.454], [-4.498, -4.25, 12.502], [-8.159, -5.014, 12.502], [-1.612, 0.73, 12.539], [-3.133, -1.664, 12.56], [-8.646, -3.104, 14.307], [-7.219, -0.614, 14.316], [-5.798, 1.856, 14.338], [-4.392, 4.27, 14.368], [-2.093, 2.713, 14.355], [-6.336, -4.614, 14.339], [-7.756, -7.086, 14.356], [-3.492, 0.306, 14.406], [-4.918, -2.147, 14.396], [-8.195, -5.076, 16.198], [-9.068, -1.096, 16.183], [-6.806, -2.62, 16.192], [-1.635, 0.756, 16.225], [-10.488, -3.557, 16.197], [-3.043, -1.713, 16.225], [-3.95, 2.292, 16.215], [-4.471, -4.162, 16.199], [-5.38, -0.146, 16.208], [-8.64, -3.085, 18.058], [-6.335, -4.615, 18.042], [-7.228, -0.631, 18.058], [-2.079, 2.751, 18.074], [-7.744, -7.071, 18.043], [-3.502, 0.296, 18.065], [-4.383, 4.279, 18.069], [-4.924, -2.16, 18.039], [-5.811, 1.821, 18.079], [-8.177, -5.085, 19.918], [-9.095, -1.076, 19.918], [-6.768, -2.633, 19.911], [-1.628, 0.749, 19.922], [-10.506, -3.526, 19.922], [-3.066, -1.697, 19.923], [-3.948, 2.289, 19.92], [-4.494, -4.149, 19.923], [-5.362, -0.184, 19.916], [-8.638, -3.082, 21.75], [-6.342, -4.619, 21.807], [-7.219, -0.624, 21.754], [-2.088, 2.744, 21.756], [-7.749, -7.064, 21.805], [-3.511, 0.284, 21.769], [-4.38, 4.29, 21.787], [-4.931, -2.172, 21.792], [-5.799, 1.833, 21.766]]}}, {"contact_face": "(101)", "contact_strains_percent": [5.7, -4.3], "area_angstrom2": 26.4, "formula": "Au12Cu11Ga27N27", "electron_barrier_eV": 2.59, "hole_barrier_eV": 0.56, "interface_energy_J_per_m2": 1.44, "rough_electron_barrier_at_the_opposite_face_eV": 0.88, "k_mesh": [6, 6, 1], "largest_force_eV_per_angstrom": 0.034, "relaxation_settled": true, "thickest_mixed_layer_angstrom": 0.0, "contact_atoms": 23, "contact_atoms_over_3.6_angstrom_from_the_semiconductors": 16, "structure_from_the_learned_potential": {"lattice_angstrom": [[4.783, 2.761, 0.0], [-4.783, 2.761, 0.0], [-0.111, 1.71, 36.926]], "species": ["Au", "Au", "Cu", "Cu", "Cu", "Au", "Au", "Au", "Ga", "Ga", "Ga", "N", "N", "N", "Ga", "Ga", "Ga", "N", "N", "N", "Ga", "Ga", "Ga", "N", "N", "N", "Ga", "Ga", "Ga", "N", "N", "N", "Ga", "Ga", "Ga", "N", "N", "N", "Ga", "Ga", "Ga", "N", "N", "N", "Ga", "Ga", "Ga", "N", "N", "N", "Ga", "Ga", "Ga", "N", "N", "N", "Ga", "Ga", "Ga", "N", "N", "N", "Cu", "Cu", "Au", "Au", "Cu", "Au", "Cu", "Au", "Au", "Cu", "Cu", "Au", "Au", "Cu", "Cu"], "cartesian_positions_angstrom": [[-0.001, 0.892, -15.58], [-2.413, 2.221, -15.576], [-0.029, 3.604, -15.523], [2.402, 2.217, -15.492], [-1.566, 0.88, -13.331], [0.897, 2.317, -13.175], [-1.551, 3.601, -13.161], [-4.003, 2.31, -13.094], [1.582, 2.752, -10.711], [-1.593, 2.775, -10.704], [0.016, 5.509, -10.693], [3.189, 3.678, -10.104], [1.597, 0.92, -10.032], [0.002, 3.674, -10.03], [3.188, 3.679, -8.1], [1.595, 0.919, -8.073], [0.001, 3.676, -8.072], [-0.005, -0.001, -7.47], [-1.595, 2.752, -7.468], [1.6, 2.761, -7.467], [-1.593, 2.757, -5.502], [-0.001, 0.001, -5.503], [1.597, 2.762, -5.501], [-3.188, 3.68, -4.879], [3.188, 3.68, -4.875], [-0.0, 3.681, -4.879], [-3.188, 3.682, -2.917], [3.188, 3.682, -2.917], [0.0, 3.682, -2.917], [-1.594, 2.761, -2.277], [0.0, 0.0, -2.277], [1.594, 2.761, -2.277], [-1.594, 2.761, -0.32], [0.0, 0.0, -0.32], [1.594, 2.761, -0.32], [-3.188, 3.682, 0.32], [3.188, 3.682, 0.32], [0.0, 3.682, 0.32], [-3.188, 3.682, 2.277], [3.188, 3.682, 2.277], [0.0, 3.682, 2.277], [-1.594, 2.761, 2.917], [0.0, 0.0, 2.917], [1.594, 2.761, 2.917], [-1.594, 2.764, 4.88], [0.001, 0.003, 4.879], [1.595, 2.762, 4.871], [-3.189, 3.687, 5.507], [3.184, 3.681, 5.498], [0.005, 3.682, 5.498], [3.177, 3.676, 7.465], [0.013, 3.678, 7.465], [1.592, 0.938, 7.479], [-1.592, 2.761, 8.055], [-0.005, 5.522, 8.065], [1.594, 2.77, 8.132], [-1.577, 2.754, 10.01], [4.764, 2.754, 10.028], [1.596, 2.79, 10.159], [-3.186, 3.668, 10.584], [-0.029, 3.692, 10.678], [-1.566, 0.942, 10.68], [-0.549, 3.885, 12.531], [-1.105, 1.228, 12.548], [-3.195, 3.082, 12.649], [3.114, 2.586, 14.605], [-1.597, 2.62, 14.652], [0.82, 4.098, 14.698], [0.596, 1.338, 14.725], [-0.129, 2.566, 16.924], [-2.547, 3.892, 16.894], [2.297, 3.896, 16.896], [-0.164, 5.309, 16.909], [-1.053, 0.944, 19.154], [-3.456, 2.298, 19.139], [1.376, 2.376, 19.138], [-1.04, 3.77, 19.134]]}, "structure_relaxed_in_r2scan": {"lattice_angstrom": [[4.783, 2.761, 0.0], [-4.783, 2.761, 0.0], [-0.102, 1.706, 36.866]], "species": ["Au", "Au", "Cu", "Cu", "Cu", "Au", "Au", "Au", "Ga", "Ga", "Ga", "N", "N", "N", "Ga", "Ga", "Ga", "N", "N", "N", "Ga", "Ga", "Ga", "N", "N", "N", "Ga", "Ga", "Ga", "N", "N", "N", "Ga", "Ga", "Ga", "N", "N", "N", "Ga", "Ga", "Ga", "N", "N", "N", "Ga", "Ga", "Ga", "N", "N", "N", "Ga", "Ga", "Ga", "N", "N", "N", "Ga", "Ga", "Ga", "N", "N", "N", "Cu", "Cu", "Au", "Au", "Cu", "Au", "Cu", "Au", "Au", "Cu", "Cu", "Au", "Au", "Cu", "Cu"], "cartesian_positions_angstrom": [[-0.007, 0.9, -15.568], [-2.424, 2.221, -15.567], [-0.039, 3.605, -15.508], [2.4, 2.221, -15.48], [-1.548, 0.882, -13.316], [0.925, 2.317, -13.182], [-1.54, 3.585, -13.165], [-4.001, 2.31, -13.09], [1.579, 2.746, -10.729], [-1.595, 2.772, -10.731], [0.017, 5.506, -10.707], [3.188, 3.675, -10.114], [1.598, 0.917, -10.036], [0.001, 3.671, -10.038], [3.188, 3.678, -8.117], [1.597, 0.918, -8.086], [0.001, 3.676, -8.086], [-0.005, 0.0, -7.471], [-1.593, 2.75, -7.468], [1.601, 2.762, -7.467], [-1.594, 2.756, -5.505], [-0.002, -0.001, -5.507], [1.598, 2.761, -5.505], [-3.189, 3.68, -4.882], [3.19, 3.68, -4.876], [0.001, 3.679, -4.882], [-3.188, 3.682, -2.917], [3.188, 3.682, -2.917], [0.0, 3.682, -2.917], [-1.594, 2.761, -2.277], [0.0, 0.0, -2.277], [1.594, 2.761, -2.277], [-1.594, 2.761, -0.32], [0.0, 0.0, -0.32], [1.594, 2.761, -0.32], [-3.188, 3.682, 0.32], [3.188, 3.682, 0.32], [0.0, 3.682, 0.32], [-3.188, 3.682, 2.277], [3.188, 3.682, 2.277], [0.0, 3.682, 2.277], [-1.594, 2.761, 2.917], [0.0, 0.0, 2.917], [1.594, 2.761, 2.917], [-1.596, 2.763, 4.884], [-0.0, 0.002, 4.883], [1.594, 2.762, 4.875], [-3.19, 3.688, 5.508], [3.184, 3.68, 5.504], [0.003, 3.681, 5.503], [3.176, 3.676, 7.467], [0.01, 3.678, 7.466], [1.591, 0.937, 7.477], [-1.594, 2.762, 8.064], [-0.005, 5.522, 8.073], [1.592, 2.769, 8.141], [-1.582, 2.757, 10.015], [4.763, 2.759, 10.032], [1.593, 2.788, 10.157], [-3.189, 3.67, 10.61], [-0.028, 3.695, 10.691], [-1.573, 0.942, 10.69], [-0.551, 3.905, 12.533], [-1.117, 1.237, 12.547], [-3.193, 3.107, 12.655], [3.122, 2.561, 14.588], [-1.587, 2.61, 14.658], [0.84, 4.099, 14.688], [0.586, 1.338, 14.73], [-0.122, 2.574, 16.918], [-2.551, 3.886, 16.874], [2.307, 3.881, 16.88], [-0.169, 5.306, 16.893], [-1.064, 0.962, 19.131], [-3.471, 2.31, 19.11], [1.378, 2.386, 19.106], [-1.056, 3.783, 19.095]]}}, {"contact_face": "(100)", "contact_strains_percent": [6.7, -4.3], "area_angstrom2": 61.6, "formula": "Au30Cu30Ga63N63", "electron_barrier_eV": 2.51, "hole_barrier_eV": 0.64, "interface_energy_J_per_m2": 1.62, "rough_electron_barrier_at_the_opposite_face_eV": 1.0, "k_mesh": [6, 2, 1], "largest_force_eV_per_angstrom": 0.053, "relaxation_settled": true, "thickest_mixed_layer_angstrom": 0.0, "contact_atoms": 60, "contact_atoms_over_3.6_angstrom_from_the_semiconductors": 42, "structure_from_the_learned_potential": {"lattice_angstrom": [[4.783, 2.761, 0.0], [-7.971, 8.284, 0.0], [3.284, 0.186, 38.264]], "species": ["Au", "Au", "Au", "Au", "Au", "Au", "Cu", "Cu", "Cu", "Cu", "Cu", "Cu", "Au", "Au", "Au", "Au", "Au", "Au", "Ga", "Ga", "Ga", "Ga", "Ga", "Ga", "Ga", "N", "N", "N", "N", "N", "N", "N", "Ga", "Ga", "Ga", "Ga", "Ga", "Ga", "Ga", "N", "N", "N", "N", "N", "N", "N", "Ga", "Ga", "Ga", "Ga", "Ga", "Ga", "Ga", "N", "N", "N", "N", "N", "N", "N", "Ga", "Ga", "Ga", "Ga", "Ga", "Ga", "Ga", "N", "N", "N", "N", "N", "N", "N", "Ga", "Ga", "Ga", "Ga", "Ga", "Ga", "Ga", "N", "N", "N", "N", "N", "N", "N", "Ga", "Ga", "Ga", "Ga", "Ga", "Ga", "Ga", "N", "N", "N", "N", "N", "N", "N", "Ga", "Ga", "Ga", "Ga", "Ga", "Ga", "Ga", "N", "N", "N", "N", "N", "N", "N", "Ga", "Ga", "Ga", "Ga", "Ga", "Ga", "Ga", "N", "N", "N", "N", "N", "N", "N", "Ga", "Ga", "Ga", "Ga", "Ga", "Ga", "Ga", "N", "N", "N", "N", "N", "N", "N", "Cu", "Cu", "Cu", "Cu", "Cu", "Cu", "Au", "Au", "Au", "Au", "Au", "Au", "Cu", "Cu", "Cu", "Cu", "Cu", "Cu", "Au", "Au", "Au", "Au", "Au", "Au", "Cu", "Cu", "Cu", "Cu", "Cu", "Cu", "Au", "Au", "Au", "Au", "Au", "Au", "Cu", "Cu", "Cu", "Cu", "Cu", "Cu"], "cartesian_positions_angstrom": [[0.289, 5.36, -15.953], [-1.569, 8.58, -15.955], [-0.244, 0.76, -15.953], [2.151, 2.134, -15.953], [-2.106, 3.986, -15.933], [-3.957, 7.192, -15.935], [-6.064, 8.122, -14.514], [2.425, 4.46, -14.511], [-3.722, 9.475, -14.511], [-0.013, 3.051, -14.508], [-4.201, 4.918, -14.504], [-1.874, 6.261, -14.499], [0.264, 5.376, -13.148], [-1.572, 8.558, -13.149], [-0.228, 0.695, -13.127], [2.101, 2.184, -13.123], [-2.113, 3.971, -13.014], [-3.977, 7.203, -13.012], [-1.611, 2.806, -10.722], [-4.748, 8.24, -10.723], [1.621, 2.735, -10.706], [-0.005, 0.028, -10.705], [0.005, 5.509, -10.67], [-3.184, 5.52, -10.751], [-1.598, 8.286, -10.67], [-1.603, 6.432, -10.072], [-3.199, 9.228, -10.068], [0.02, 3.653, -10.067], [3.179, 3.725, -10.066], [-6.34, 9.167, -10.064], [-3.204, 3.701, -10.025], [-4.77, 6.412, -10.025], [3.185, 3.694, -8.092], [0.005, 3.668, -8.09], [-3.195, 9.209, -8.091], [-6.365, 9.189, -8.092], [-1.602, 6.435, -8.09], [-3.192, 3.687, -8.068], [-4.777, 6.432, -8.069], [-0.003, 0.004, -7.477], [-0.005, 5.513, -7.473], [1.6, 2.751, -7.476], [-1.601, 8.279, -7.473], [-1.595, 2.764, -7.464], [-4.777, 8.276, -7.464], [-3.186, 5.52, -7.451], [-4.781, 8.283, -5.5], [-3.187, 5.522, -5.492], [-1.596, 8.282, -5.505], [-1.593, 2.761, -5.5], [-0.001, 5.519, -5.505], [0.0, 0.001, -5.508], [1.597, 2.759, -5.508], [-6.377, 9.203, -4.879], [-4.785, 6.441, -4.876], [-3.188, 9.205, -4.878], [-3.19, 3.678, -4.876], [-1.592, 6.442, -4.875], [3.188, 3.68, -4.879], [0.002, 3.679, -4.878], [-6.377, 9.204, -2.917], [-4.783, 6.443, -2.917], [-3.188, 9.204, -2.917], [-3.188, 3.682, -2.917], [-1.594, 6.443, -2.917], [3.188, 3.682, -2.917], [0.0, 3.682, -2.917], [-4.783, 8.284, -2.277], [-3.188, 5.522, -2.277], [-1.594, 8.284, -2.277], [-1.594, 2.761, -2.277], [0.0, 5.522, -2.277], [0.0, 0.0, -2.277], [1.594, 2.761, -2.277], [-4.783, 8.284, -0.32], [-3.188, 5.522, -0.32], [-1.594, 8.284, -0.32], [-1.594, 2.761, -0.32], [0.0, 5.522, -0.32], [0.0, 0.0, -0.32], [1.594, 2.761, -0.32], [-6.377, 9.204, 0.32], [-4.783, 6.443, 0.32], [-3.188, 9.204, 0.32], [-3.188, 3.682, 0.32], [-1.594, 6.443, 0.32], [3.188, 3.682, 0.32], [0.0, 3.682, 0.32], [-6.377, 9.204, 2.277], [-4.783, 6.443, 2.277], [-3.188, 9.204, 2.277], [-3.188, 3.682, 2.277], [-1.594, 6.443, 2.277], [3.188, 3.682, 2.277], [0.0, 3.682, 2.277], [-4.783, 8.284, 2.917], [-3.188, 5.522, 2.917], [-1.594, 8.284, 2.917], [-1.594, 2.761, 2.917], [0.0, 5.522, 2.917], [0.0, 0.0, 2.917], [1.594, 2.761, 2.917], [-4.783, 8.288, 4.881], [-3.192, 5.529, 4.874], [-1.594, 8.291, 4.877], [-1.594, 2.761, 4.872], [0.001, 5.528, 4.875], [0.0, 0.0, 4.881], [1.599, 2.762, 4.876], [-6.38, 9.206, 5.509], [-4.785, 6.449, 5.511], [-3.189, 9.204, 5.513], [-3.184, 3.688, 5.494], [-1.598, 6.448, 5.49], [3.19, 3.683, 5.508], [0.001, 3.682, 5.486], [-0.006, 3.68, 7.444], [-1.602, 6.448, 7.451], [-3.171, 3.698, 7.459], [1.586, 0.927, 7.48], [3.194, 3.684, 7.48], [-3.191, 9.201, 7.487], [-4.788, 6.453, 7.485], [0.006, 5.528, 8.023], [1.583, 2.778, 8.08], [-1.589, 2.765, 8.091], [-3.19, 5.536, 8.092], [-1.592, 8.272, 8.096], [-3.187, 11.037, 8.104], [-4.797, 8.298, 8.106], [0.036, 5.535, 9.957], [1.569, 2.828, 10.046], [-1.56, 8.232, 10.071], [-3.182, 5.553, 10.082], [-1.569, 2.772, 10.084], [-4.812, 8.333, 10.09], [-3.168, 11.016, 10.09], [-3.186, 3.691, 10.602], [3.199, 3.676, 10.636], [-0.03, 3.743, 10.705], [-4.794, 6.471, 10.649], [-3.164, 9.159, 10.671], [1.554, 0.984, 10.677], [-1.554, 6.377, 10.695], [-0.957, 5.095, 12.26], [0.975, 1.768, 12.398], [-2.845, 8.402, 12.443], [-3.323, 3.698, 12.498], [-5.134, 6.864, 12.497], [3.303, 3.297, 12.508], [-1.189, 2.813, 13.722], [1.161, 4.16, 13.723], [-3.03, 5.996, 13.74], [-0.678, 7.353, 13.742], [-7.305, 7.843, 13.782], [-4.928, 9.231, 13.781], [3.302, 3.264, 15.143], [-3.329, 3.694, 15.139], [0.912, 1.869, 15.15], [-5.177, 6.904, 15.15], [-2.799, 8.299, 15.152], [-0.937, 5.078, 15.153], [-0.671, 7.38, 16.618], [-7.318, 7.848, 16.627], [-1.207, 2.786, 16.613], [-3.06, 5.996, 16.617], [-4.925, 9.227, 16.627], [1.185, 4.165, 16.613], [-5.191, 6.92, 18.026], [0.918, 1.866, 18.031], [-0.939, 5.083, 18.033], [-2.8, 8.304, 18.028], [3.306, 3.247, 18.028], [-3.333, 3.7, 18.029], [-0.676, 7.387, 19.468], [-7.32, 7.849, 19.465], [-1.208, 2.784, 19.463], [-3.066, 6.004, 19.462], [-4.926, 9.224, 19.465], [1.185, 4.163, 19.468], [-5.195, 6.922, 20.89], [0.916, 1.867, 20.891], [-0.941, 5.086, 20.887], [-2.8, 8.305, 20.889], [3.304, 3.246, 20.892], [-3.337, 3.702, 20.888]]}, "structure_relaxed_in_r2scan": {"lattice_angstrom": [[4.783, 2.761, 0.0], [-7.971, 8.284, 0.0], [3.281, 0.179, 38.243]], "species": ["Au", "Au", "Au", "Au", "Au", "Au", "Cu", "Cu", "Cu", "Cu", "Cu", "Cu", "Au", "Au", "Au", "Au", "Au", "Au", "Ga", "Ga", "Ga", "Ga", "Ga", "Ga", "Ga", "N", "N", "N", "N", "N", "N", "N", "Ga", "Ga", "Ga", "Ga", "Ga", "Ga", "Ga", "N", "N", "N", "N", "N", "N", "N", "Ga", "Ga", "Ga", "Ga", "Ga", "Ga", "Ga", "N", "N", "N", "N", "N", "N", "N", "Ga", "Ga", "Ga", "Ga", "Ga", "Ga", "Ga", "N", "N", "N", "N", "N", "N", "N", "Ga", "Ga", "Ga", "Ga", "Ga", "Ga", "Ga", "N", "N", "N", "N", "N", "N", "N", "Ga", "Ga", "Ga", "Ga", "Ga", "Ga", "Ga", "N", "N", "N", "N", "N", "N", "N", "Ga", "Ga", "Ga", "Ga", "Ga", "Ga", "Ga", "N", "N", "N", "N", "N", "N", "N", "Ga", "Ga", "Ga", "Ga", "Ga", "Ga", "Ga", "N", "N", "N", "N", "N", "N", "N", "Ga", "Ga", "Ga", "Ga", "Ga", "Ga", "Ga", "N", "N", "N", "N", "N", "N", "N", "Cu", "Cu", "Cu", "Cu", "Cu", "Cu", "Au", "Au", "Au", "Au", "Au", "Au", "Cu", "Cu", "Cu", "Cu", "Cu", "Cu", "Au", "Au", "Au", "Au", "Au", "Au", "Cu", "Cu", "Cu", "Cu", "Cu", "Cu", "Au", "Au", "Au", "Au", "Au", "Au", "Cu", "Cu", "Cu", "Cu", "Cu", "Cu"], "cartesian_positions_angstrom": [[0.295, 5.366, -15.954], [-1.565, 8.584, -15.954], [-0.233, 0.757, -15.948], [2.153, 2.148, -15.949], [-2.097, 3.988, -15.926], [-3.952, 7.2, -15.928], [-6.045, 8.129, -14.511], [2.439, 4.474, -14.51], [-3.718, 9.477, -14.505], [-0.01, 3.055, -14.502], [-4.191, 4.924, -14.511], [-1.866, 6.267, -14.5], [0.278, 5.384, -13.151], [-1.556, 8.568, -13.152], [-0.21, 0.701, -13.123], [2.114, 2.198, -13.119], [-2.105, 3.995, -12.994], [-3.95, 7.196, -12.989], [-1.625, 2.805, -10.734], [-4.759, 8.231, -10.734], [1.607, 2.728, -10.721], [-0.02, 0.024, -10.717], [-0.009, 5.504, -10.686], [-3.196, 5.52, -10.765], [-1.613, 8.282, -10.684], [-1.611, 6.431, -10.07], [-3.21, 9.226, -10.069], [0.011, 3.649, -10.068], [3.166, 3.725, -10.068], [-6.349, 9.16, -10.066], [-3.219, 3.7, -10.026], [-4.784, 6.407, -10.022], [3.181, 3.697, -8.102], [0.003, 3.668, -8.1], [-3.198, 9.211, -8.1], [-6.366, 9.188, -8.102], [-1.603, 6.436, -8.099], [-3.196, 3.689, -8.077], [-4.779, 6.431, -8.075], [-0.006, 0.007, -7.474], [-0.007, 5.513, -7.469], [1.599, 2.751, -7.473], [-1.605, 8.28, -7.468], [-1.597, 2.767, -7.46], [-4.778, 8.277, -7.458], [-3.187, 5.522, -7.444], [-4.782, 8.283, -5.501], [-3.188, 5.522, -5.493], [-1.598, 8.282, -5.506], [-1.594, 2.761, -5.502], [-0.002, 5.519, -5.506], [-0.002, 0.002, -5.51], [1.596, 2.758, -5.51], [-6.378, 9.203, -4.879], [-4.786, 6.442, -4.876], [-3.189, 9.206, -4.878], [-3.19, 3.679, -4.876], [-1.592, 6.443, -4.874], [3.187, 3.681, -4.879], [0.002, 3.679, -4.878], [-6.377, 9.204, -2.917], [-4.783, 6.443, -2.917], [-3.188, 9.204, -2.917], [-3.188, 3.682, -2.917], [-1.594, 6.443, -2.917], [3.188, 3.682, -2.917], [0.0, 3.682, -2.917], [-4.783, 8.284, -2.277], [-3.188, 5.522, -2.277], [-1.594, 8.284, -2.277], [-1.594, 2.761, -2.277], [0.0, 5.522, -2.277], [0.0, 0.0, -2.277], [1.594, 2.761, -2.277], [-4.783, 8.284, -0.32], [-3.188, 5.522, -0.32], [-1.594, 8.284, -0.32], [-1.594, 2.761, -0.32], [0.0, 5.522, -0.32], [0.0, 0.0, -0.32], [1.594, 2.761, -0.32], [-6.377, 9.204, 0.32], [-4.783, 6.443, 0.32], [-3.188, 9.204, 0.32], [-3.188, 3.682, 0.32], [-1.594, 6.443, 0.32], [3.188, 3.682, 0.32], [0.0, 3.682, 0.32], [-6.377, 9.204, 2.277], [-4.783, 6.443, 2.277], [-3.188, 9.204, 2.277], [-3.188, 3.682, 2.277], [-1.594, 6.443, 2.277], [3.188, 3.682, 2.277], [0.0, 3.682, 2.277], [-4.783, 8.284, 2.917], [-3.188, 5.522, 2.917], [-1.594, 8.284, 2.917], [-1.594, 2.761, 2.917], [0.0, 5.522, 2.917], [0.0, 0.0, 2.917], [1.594, 2.761, 2.917], [-4.784, 8.288, 4.882], [-3.192, 5.53, 4.874], [-1.595, 8.291, 4.878], [-1.594, 2.76, 4.873], [0.002, 5.528, 4.877], [0.0, 0.001, 4.882], [1.597, 2.762, 4.878], [-6.379, 9.208, 5.511], [-4.785, 6.45, 5.511], [-3.189, 9.206, 5.514], [-3.183, 3.69, 5.493], [-1.597, 6.449, 5.49], [3.191, 3.682, 5.508], [0.0, 3.682, 5.487], [-0.005, 3.681, 7.442], [-1.603, 6.45, 7.448], [-3.171, 3.7, 7.454], [1.586, 0.93, 7.479], [3.194, 3.686, 7.477], [-3.189, 9.202, 7.484], [-4.787, 6.456, 7.481], [0.007, 5.532, 8.018], [1.585, 2.78, 8.086], [-1.589, 2.766, 8.091], [-3.192, 5.538, 8.093], [-1.589, 8.276, 8.098], [-3.186, 11.038, 8.11], [-4.795, 8.302, 8.111], [0.038, 5.543, 9.951], [1.565, 2.838, 10.051], [-1.556, 8.231, 10.07], [-3.184, 5.557, 10.08], [-1.571, 2.774, 10.081], [-4.813, 8.338, 10.09], [-3.169, 11.015, 10.091], [-3.186, 3.697, 10.601], [3.2, 3.679, 10.645], [-0.035, 3.752, 10.69], [-4.796, 6.478, 10.659], [-3.162, 9.156, 10.684], [1.551, 0.992, 10.687], [-1.554, 6.381, 10.682], [-0.965, 5.067, 12.24], [0.97, 1.752, 12.405], [-2.852, 8.386, 12.443], [-3.326, 3.694, 12.491], [-5.151, 6.881, 12.496], [3.313, 3.264, 12.504], [-1.186, 2.798, 13.732], [1.162, 4.155, 13.726], [-3.031, 5.993, 13.742], [-0.679, 7.348, 13.737], [-7.302, 7.83, 13.798], [-4.93, 9.229, 13.796], [3.301, 3.265, 15.149], [-3.325, 3.693, 15.135], [0.91, 1.863, 15.159], [-5.17, 6.895, 15.154], [-2.799, 8.289, 15.16], [-0.938, 5.071, 15.155], [-0.669, 7.371, 16.61], [-7.316, 7.838, 16.631], [-1.208, 2.782, 16.616], [-3.06, 5.993, 16.618], [-4.926, 9.226, 16.63], [1.184, 4.164, 16.608], [-5.189, 6.917, 18.021], [0.921, 1.867, 18.022], [-0.935, 5.08, 18.025], [-2.796, 8.296, 18.023], [3.306, 3.243, 18.025], [-3.334, 3.697, 18.022], [-0.676, 7.386, 19.462], [-7.32, 7.849, 19.46], [-1.207, 2.783, 19.459], [-3.065, 5.996, 19.459], [-4.922, 9.215, 19.46], [1.188, 4.159, 19.463], [-5.195, 6.919, 20.883], [0.922, 1.866, 20.881], [-0.935, 5.086, 20.874], [-2.794, 8.304, 20.879], [3.307, 3.239, 20.882], [-3.337, 3.697, 20.877]]}}], "run_times": ["structure search with the learned potential PET-MAD, 5 runs (77 to 215 atoms): 435 to 1,253 s each on 16 vCPUs (AMD EPYC, Intel Xeon).", "r²SCAN relaxation in our DFT code, 4 runs (77 to 215 atoms): 128 to 629 s each on 16 vCPUs (AMD EPYC, Intel Xeon).", "r²SCAN single point in our DFT code (189 atoms): 1,398 s on 16 vCPUs (AMD EPYC).", "r²SCAN single point in our DFT code, 3 runs (77 to 215 atoms): 130 to 339 s each on 16 vCPUs (AMD EPYC)."]}